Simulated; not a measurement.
{"material": "amorphous Ge₃₈S₃₂Te₃₀", "family": "selector and phase-change alloys", "design": {"base": "Ge", "second": "S", "second_percent": 32, "third": "Te", "third_percent": 30, "fourth": null, "fourth_percent": 0}, "nominal_atomic_percent": {"Ge": 38.0, "S": 32.0, "Te": 30.0}, "method": "One cell of this glass, which learned potentials quenched from the melt and DFT then relaxed. One cell's values scatter about the glass's. The melts were cooled under a load, which was chosen to bring six trial glasses near their measured densities. So fast a quench leaves more disorder than a real glass has, and the composition may really crystallise or unmix. VASP then calculated the cells in r²SCAN+rVV10 at one k-point, without spin. A cell counts as relaxed if no force is over 0.15 eV/Å. A learned potential proposes how the ions follow a strain or a field, and directions in which it slides are pinned. That can leave one cell's modulus a fifth too high. The moduli are Voigt's averages, an upper bound. Neighbours are counted within 0.4 Å of the sum of their covalent radii but not across four-membered rings, and their means are over the atoms. The mean bond length averages each kind of bond's median. The formation energy is from the elements' crystals and molecules, whose runs had their own cutoff and k-meshes, with no correction. The electrons' responses are plain r²SCAN's. The spectrum is of independent electrons on a finer mesh, with the empty bands raised by HSE06's shift. Tauc's line is fitted where α is 100,000 to 400,000 per cm. The index is at 1550 nm, from that spectrum alone. The index leaves out the defects' absorption, below the Tauc gap or under 0.25 eV in r²SCAN. A nearly gapless cell's index can be a fifth from the others'.", "check_against_measurements": {"summary": "Against measurements on chalcogenide films and glasses, this method's mean error, and its root-mean-square error in a change, were: density 3% low and 4% (32 cases, and 1 with no value); Young's modulus 14% low and 20% (32 cases); index 7% high and 11% (18 cases); dielectric constant κ 4% high and 24% (8 cases, and 2 with no value); Tauc gap 22% low and 29% (27 cases). Over amorphous materials of all sorts, they were 1% high and 2% for 50 bond lengths, and 1% high and 13% for 53 coordination numbers. Between like materials the Tauc gap did no better than predicting no change. There were too few cases to judge dielectric constant κ. No formation energy or thermal conductivity was compared.", "properties": {"density": {"bar": "met", "least_change_taken_as_resolved": "10%"}, "Young's modulus": {"bar": "missed, with an error in a change of 20%, against a bar of 13% and 44% for predicting no change", "least_change_taken_as_resolved": "22%"}, "refractive index": {"bar": "missed, with an error in a change of 11%, against a bar of 3.5% and 22% for predicting no change", "least_change_taken_as_resolved": "13%"}, "mean bond length": {"bar": "missed, with an error in a change of 2.7% among films, against a bar of 2% and 22% for predicting no change", "least_change_taken_as_resolved": "4%"}, "mean coordination number": {"bar": "missed, with an error in a change of 13% (15% among films), against a bar of 10% and 69% for predicting no change", "least_change_taken_as_resolved": "17%"}}, "failed": {"Tauc gap, between like materials": "an error in a change of 29%, against a bar of 9% and 24% for predicting no change"}}, "atoms_in_the_cell": {"Ge": 38, "S": 32, "Te": 30}, "density_g_per_cm3": 4.187, "youngs_modulus_gpa": 20.138, "mean_coordination": 2.74, "mean_bond_length_angstrom": 2.449, "formation_energy_ev_per_atom": -0.098, "refractive_index": 3.019, "tauc_gap_ev": 1.135, "bulk_modulus_gpa": 13.802, "shear_modulus_gpa": 8.011, "hse06_gap_between_levels_at_gamma_ev": 1.169, "failures": ["It gave no response to a field. The electrons didn't reach self-consistency."], "structure_from_the_learned_potential": {"cubic_cell_side_angstrom": 14.353, "positions_angstrom": {"Ge": [[7.83, 4.008, 2.631], [0.615, 1.107, 13.231], [1.403, 5.604, 7.871], [12.611, 13.945, 8.094], [8.163, 0.272, 2.062], [0.383, 8.39, 0.125], [12.04, 6.54, 0.399], [4.829, 1.651, 10.192], [12.77, 8.556, 6.455], [8.813, 5.981, 0.372], [10.881, 2.119, 13.382], [8.51, 0.38, 10.274], [0.547, 10.884, 4.448], [2.198, 4.718, 13.986], [4.663, 9.256, 5.383], [6.026, 6.758, 2.924], [8.686, 9.541, 13.608], [0.821, 5.252, 1.658], [9.81, 13.345, 8.719], [6.883, 6.521, 6.783], [13.457, 2.902, 8.02], [3.627, 7.43, 12.727], [0.298, 12.96, 7.052], [6.656, 0.971, 8.739], [11.406, 8.962, 0.37], [11.979, 5.469, 7.489], [2.342, 10.672, 9.9], [4.409, 9.049, 7.848], [10.471, 14.007, 1.378], [5.697, 6.524, 10.103], [7.796, 3.718, 10.238], [2.177, 2.144, 2.55], [0.769, 10.705, 7.907], [3.658, 11.059, 2.59], [2.571, 1.641, 7.481], [6.377, 11.99, 0.893], [8.399, 13.506, 12.472], [13.265, 0.452, 1.961]], "S": [[9.564, 2.31, 10.68], [1.467, 10.603, 2.463], [0.408, 13.077, 4.833], [7.512, 7.616, 13.916], [2.25, 4.306, 3.182], [8.508, 2.029, 3.433], [13.58, 4.804, 9.198], [0.851, 2.753, 6.572], [11.755, 3.298, 6.701], [10.722, 0.058, 6.965], [11.994, 13.154, 2.803], [13.713, 6.802, 13.292], [11.705, 12.521, 9.59], [13.185, 9.653, 8.324], [5.263, 8.322, 11.557], [0.046, 1.798, 3.267], [1.547, 9.699, 6.041], [2.197, 13.836, 7.878], [10.637, 9.158, 12.61], [6.42, 8.173, 8.473], [10.572, 5.493, 13.435], [7.596, 4.108, 0.391], [5.954, 3.103, 11.48], [1.167, 7.45, 2.007], [13.198, 1.268, 9.47], [3.074, 2.784, 9.341], [4.267, 11.386, 4.738], [13.312, 10.084, 0.546], [14.298, 13.823, 0.276], [11.462, 1.735, 1.415], [6.076, 4.531, 3.834], [4.3, 11.082, 8.679]], "Te": [[4.112, 13.979, 11.724], [3.824, 13.064, 0.943], [4.444, 5.862, 0.278], [3.524, 7.195, 4.188], [4.2, 5.716, 6.431], [4.643, 1.919, 5.885], [7.369, 3.232, 7.745], [14.088, 6.367, 5.85], [2.442, 7.933, 9.153], [5.293, 9.501, 1.429], [13.346, 3.011, 12.706], [8.357, 6.121, 10.681], [7.078, 0.767, 14.08], [10.966, 13.509, 13.16], [8.12, 11.551, 7.839], [7.103, 8.484, 4.91], [7.029, 12.807, 3.435], [10.223, 8.169, 6.722], [7.274, 11.144, 12.072], [10.111, 10.871, 5.893], [2.215, 5.586, 11.508], [6.243, 13.774, 6.763], [2.201, 9.561, 13.152], [9.428, 6.099, 2.914], [2.857, 2.169, 14.281], [9.525, 10.302, 1.617], [4.097, 0.522, 3.378], [1.459, 14.073, 11.187], [12.589, 9.73, 4.133], [12.691, 4.96, 2.338]]}}, "structure_relaxed_by_dft": {"cubic_cell_side_angstrom": 14.454, "positions_angstrom": {"Ge": [[7.883, 4.033, 2.618], [0.878, 1.149, 13.472], [1.537, 5.636, 7.937], [12.665, 14.079, 8.069], [8.227, 0.258, 2.03], [0.435, 8.452, 0.05], [12.217, 6.564, 0.401], [4.774, 1.534, 10.386], [12.976, 8.592, 6.494], [8.905, 6.047, 0.369], [11.132, 2.204, 13.419], [8.497, 0.289, 10.226], [0.574, 10.935, 4.459], [2.329, 4.696, 13.995], [4.713, 9.309, 5.371], [6.035, 6.802, 2.875], [8.818, 9.614, 13.845], [0.997, 5.262, 1.58], [9.846, 13.366, 8.679], [6.86, 6.529, 6.768], [13.489, 2.984, 8.122], [3.651, 7.56, 12.754], [0.231, 13.063, 7.029], [6.54, 0.968, 8.795], [11.573, 8.99, 0.463], [12.14, 5.536, 7.434], [2.509, 10.8, 9.906], [4.526, 9.155, 7.855], [10.551, 14.265, 1.326], [5.68, 6.544, 10.177], [7.74, 3.628, 10.402], [1.756, 2.13, 2.386], [0.826, 10.824, 7.953], [3.713, 11.208, 2.668], [2.489, 1.66, 7.676], [6.342, 12.195, 0.866], [8.485, 13.599, 12.476], [13.277, 0.709, 2.239]], "S": [[9.509, 2.233, 10.755], [1.562, 10.604, 2.512], [0.365, 13.125, 4.796], [7.584, 7.714, 14.058], [2.259, 4.317, 3.168], [8.42, 2.013, 3.447], [13.492, 4.89, 9.284], [0.879, 2.94, 6.761], [11.809, 3.366, 6.744], [10.759, 0.061, 6.966], [11.987, 13.393, 2.804], [13.822, 6.891, 13.308], [11.785, 12.629, 9.564], [13.381, 9.66, 8.388], [5.331, 8.398, 11.587], [14.209, 1.884, 3.797], [1.573, 9.788, 6.08], [2.123, 13.933, 7.909], [10.751, 9.242, 12.815], [6.496, 8.157, 8.494], [10.668, 5.594, 13.526], [7.696, 4.151, 0.37], [5.911, 3.038, 11.65], [1.241, 7.495, 1.913], [13.303, 1.268, 9.484], [2.951, 2.64, 9.643], [4.313, 11.461, 4.827], [13.481, 10.131, 0.578], [0.084, 14.219, 0.636], [11.494, 1.911, 1.387], [6.102, 4.574, 3.794], [4.469, 11.195, 8.693]], "Te": [[4.075, 13.794, 11.736], [3.786, 13.27, 1.105], [4.506, 6.002, 0.199], [3.525, 7.263, 4.141], [4.11, 5.711, 6.367], [4.497, 1.989, 5.972], [7.225, 3.312, 7.907], [14.318, 6.39, 5.886], [2.555, 8.06, 9.15], [5.315, 9.646, 1.454], [13.659, 2.948, 12.733], [8.304, 6.037, 10.876], [7.122, 0.69, 14.147], [11.05, 13.681, 13.218], [8.199, 11.54, 7.832], [7.154, 8.498, 4.922], [7.33, 12.737, 3.361], [10.482, 7.962, 6.901], [7.42, 11.192, 12.251], [10.147, 10.729, 5.994], [2.242, 5.7, 11.573], [5.958, 14.087, 6.687], [2.203, 9.687, 13.145], [9.488, 6.127, 2.911], [3.217, 2.265, 13.874], [9.693, 10.296, 1.779], [3.785, 0.605, 3.491], [1.368, 13.855, 11.575], [12.742, 9.724, 4.164], [12.972, 4.893, 2.234]]}}, "run_times": ["melt and quench on a learned NEP in LAMMPS, and an anneal on PET-MAD-S 1.6, 6 runs (100 atoms): 771 to 1,699 s each on 4 vCPUs (AMD EPYC, Intel Xeon).", "r²SCAN+rVV10 relaxation in VASP, 6 runs (100 atoms): 484 to 1,512 s each on 16 vCPUs (AMD EPYC, Intel Xeon).", "r²SCAN response to a field in VASP, with no result: 10,956 s on 16 vCPUs (AMD EPYC).", "r²SCAN+rVV10 elastic constants in VASP, 6 runs (100 atoms): 891 to 1,685 s each on 16 vCPUs (AMD EPYC, Intel Xeon).", "HSE06 levels in VASP, 4 runs (100 atoms): 195 to 275 s each on 16 vCPUs (AMD EPYC, Intel Xeon).", "r²SCAN optical spectrum in VASP, 4 runs (100 atoms): 588 to 761 s each on 16 vCPUs (AMD EPYC, Intel Xeon).", "r²SCAN response to a field in VASP, 3 runs (100 atoms): 1,357 to 2,914 s each on 16 vCPUs (AMD EPYC, Intel Xeon).", "r²SCAN+rVV10 force constants in VASP, 3 runs (100 atoms): 563 to 778 s each on 16 vCPUs (AMD EPYC)."]}